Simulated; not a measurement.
{"formula": "Ni6GeAs", "space_group": "P4/mmm", "property": "electric field gradients and quadrupole couplings", "method": {"name": "r²SCAN", "program": "our DFT code", "known_error": "In our tests on 74 crystals, 83 quadrupole couplings of various elements lay typically 10% from the measured ones, and within 25% four times in five, though small ones can be far off."}, "notes": ["The gradients are for atoms at rest. Vzz is the tensor's principal value of largest size. A coupling is the size of eQVzz/h, for the isotope's tabulated quadrupole moment Q (Stone, IAEA, INDC(NDS)-0833, 2021). A site's number counts its element's sites in the structure's order."], "caution": "Some of these results are doubtful; see the notes after them.", "values": {"sites": {"Ni1": {"Vzz_1e21_V_per_m2": -5.48, "asymmetry": 0.0, "isotope": "61Ni", "quadrupole_coupling_size_MHz": 21.5, "highest_NQR_line_MHz": 10.7}, "Ni2": {"Vzz_1e21_V_per_m2": -6.29, "asymmetry": 0.0, "isotope": "61Ni", "quadrupole_coupling_size_MHz": 24.6, "highest_NQR_line_MHz": 12.3}, "Ni3": {"Vzz_1e21_V_per_m2": -5.91, "asymmetry": 0.02, "isotope": "61Ni", "quadrupole_coupling_size_MHz": 23.1, "highest_NQR_line_MHz": 11.6}, "Ge": {"Vzz_1e21_V_per_m2": -0.54, "asymmetry": 0.0, "isotope": "73Ge", "quadrupole_coupling_size_MHz": 2.57, "highest_NQR_line_MHz": 0.428}, "As": {"Vzz_1e21_V_per_m2": 1.06, "asymmetry": 0.0, "Vzz_axis": "along c", "isotope": "75As", "quadrupole_coupling_size_MHz": 7.96, "highest_NQR_line_MHz": 3.98}}}, "structure": {"cell": {"a": 3.539, "c": 7.088}, "sites": [["Ni", "1a", 0, 0, 0], ["Ni", "1b", 0, 0, 0.5], ["Ni", "4i", 0, 0.5, 0.2496], ["Ge", "1c", 0.5, 0.5, 0], ["As", "1d", 0.5, 0.5, 0.5]], "relaxed_in": "r²SCAN", "starting_structure": "a calculated one, made by putting other elements into a structure from the Materials Project or the Crystallography Open Database and relaxing it with the learned potential PET-OMat"}, "ground_state": {"method": "r²SCAN", "program": "our DFT code", "energy_above_hull_meV_per_atom": 33, "magnetic_order": "none"}, "notes_on_the_results": {"notes": ["By Löwdin's projections, As's p orbital along the axis of Vzz holds 1.23 electrons, and the two across it 1.25 each on average. These counts move charge from anions to cations, so they compare only between sites with like neighbours, and to about 0.03 electron. In our tests an imbalance of under 0.2 electron followed the gradient poorly.", "The gradient at Ni1, Ni2 and Ni3 is less sure than the known error says. In our repeats of gradients over 0.3 × 10²¹ V/m² that passed our other checks, our DFT code's and VASP's sizes differed by over a quarter at 17 of 48 sites of Ni and 12 of 44 of Ir, against 4% of all others.", "At Ni1, Ni2, Ni3 and Ge, a coarser mesh of k-points may change the gradient by up to a quarter, or by 0.04 × 10²¹ V/m² where it is small."]}, "run_times": {"this_property": ["Our DFT code, r²SCAN single point with electric field gradients (8 atoms, 4,096 k-points): 16 s on 16 vCPUs (AMD EPYC).", "Our DFT code, r²SCAN single point with electric field gradients (8 atoms, 2,028 k-points): 36 s on 4 vCPUs (AMD EPYC).", "Our DFT code, r²SCAN single point (8 atoms, 968 k-points): 20 s on 4 vCPUs (AMD EPYC).", "Together these used 8.0 vCPU-minutes."]}}